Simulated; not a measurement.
{"formula": "Ba2YRuO6", "space_group": "Fm-3m", "property": "Bader charges", "method": {"name": "r²SCAN, with Bader's analysis of the density", "program": "our DFT code", "known_error": "In our tests on over 100 crystals, our DFT code's and VASP's mean charges of an element differed by 0.01 e in the median, and by about 0.3 e at most, in perchlorates, where our DFT code's match a calculation with all the electrons."}, "notes": ["A Bader charge is not an oxidation state: in a salt it's usually smaller, and in an alloy it also counts how the atoms share the space.", "Our own script averages the atoms' charges, and gives any maximum of the density on a bond between two like atoms of a non-metal or metalloid to those atoms.", "The remaining notes are on the crystal's structure and ground state.", "r²SCAN can choose the wrong magnetic order, or give one to a crystal that really has none."], "caution": "The crystal's structure or ground state is in some doubt; see the notes after the results.", "values": {"mean_charges_e": {"Ba": 1.58, "Y": 2.19, "Ru": 2.15, "O": -1.25}, "mean_basin_volumes_Å3": {"Ba": 22.5, "Y": 11.7, "Ru": 9.6, "O": 13.2}}, "structure": {"cell": {"a": 8.353}, "sites": [["Ba", "8c", 0.25, 0.25, 0.25], ["Y", "4a", 0, 0, 0], ["Ru", "4b", 0.5, 0.5, 0.5], ["O", "24e", 0.2658, 0, 0]], "relaxed_in": "r²SCAN", "starting_structure": "a measured one from the Crystallography Open Database"}, "ground_state": {"method": "r²SCAN", "program": "our DFT code", "energy_above_hull_meV_per_atom": 0, "magnetic_order": "antiferromagnetic"}, "notes_on_the_results": {"notes": ["The remaining notes are on the crystal's structure and ground state.", "Without a U, the gap in r²SCAN of a compound with moments on an open d shell can be several times too narrow.", "The ground state leaves out spin–orbit coupling, which is strong on Ru, and can change or remove the moments, and with them the order and any gap."]}, "run_times": {"this_property": ["Our DFT code, r²SCAN single point with Bader charges (20 atoms, 150 k-points, spin-polarised): 17 s on 16 vCPUs (AMD EPYC)."]}}